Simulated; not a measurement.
{"material": "amorphous SiO₂/largely crystalline HfO₂ with an oxide layer of 50% La and 50% Lu, at 3.6×10¹⁴ cations/cm²", "family": "thinner and thicker dipole layers between amorphous silica and largely crystalline hafnia", "design": {"dopant": "Lu", "codopant": "La", "share": 50, "cations": 4}, "added_cations_1e14_per_cm2": {"La": 1.81, "Lu": 1.81}, "method": "Learned potentials made this structure. NEP89 quenched the two films, and PET-MAD relaxed them, and then, with every mass set to 25 u, melted the middle of the stack at 5000 K, held it at 3200 K for 4.5 ps, cooled it to 1400 K in 9 ps and then to 100 K, and relaxed it. r²SCAN at 500 eV (PAW, Γ point, dipole correction) then relaxed it for up to 12 steps, towards 0.12 eV/Å. Atoms tagged 0 stayed where the potentials put them, and those tagged 2 moved as one body. The undoped stacks' and crystalline oxides' values were calculated beforehand in the DFT code, with the same PAW files. A threshold shift is the vacuum step of a blank, which is the same stack with a layer of HfO₂, less this stack's. The blank's layer has as many cations as this one. What HSE06 adds to the blank is taken from a blank with eight. No cell was tested for whether bonds still join the silica to the hafnia.", "check_against_measurements": "At this dose the method failed its check. With La, Al and Y, mean shifts from the blank were 0.165 V off, where predicting no shift gives 0.166, though the three came out in the measured order. From the stack with no layer, which wasn't the check's zero, they were 0.05 V off. The measured values were interpolated or scaled from other doses, and the other elements and quantities are unchecked at this one. Measured with La alone, in other stacks: −55 mV for each 10¹⁴/cm² (Suarez-Segovia et al., IEEE Electron Device Letters), and −0.35 V from a cap of unknown dose (Sato et al., VLSI Symposium 2008). No measured shift was compared for Lu.", "limits": "There is no silicon channel, gate metal or fixed charge, and the layer was put at the interface by hand. The potentials have no explicit long-range electrostatics. PET-MAD's energies favour large dipoles more than r²SCAN's do, so it probably exaggerates differences between layers. The slab's free faces can set its gap. The melt's height is fixed by an assumed volume for each oxide, which the added thickness mostly repeats.", "note": "This is one small glass. Its step scatters from glass to glass by 0.6 to 1.2 V, depending on the layer, so only the mean of many is a prediction. A state's shares are as the DFT code divides it among the atoms, and another division would give other shares.", "zero_of_the_shifts": "The blank only adds HfO₂ to HfO₂, which should shift nothing, yet its vacuum step lies 0.21 ± 0.05 V from that of the stack with no layer, for an unknown cause. So the zero of these shifts is unsure by about that much, and those from the blank were mostly more negative than the measured ones.", "threshold_shift_of_all_cells_V": {"mean": -0.319, "standard_error": 0.07, "cells": 128, "mean_from_the_stack_with_no_layer": -0.106}, "r2SCAN": {"vacuum_step_hafnia_less_silica_eV": 0.322, "slab_gap_eV": 4.105, "highest_filled_state_shares": {"Si": 0.0, "O": 0.95, "Hf": 0.05, "Lu": 0.0, "La": 0.0}, "lowest_empty_state_shares": {"Si": 0.0, "O": 0.42, "Hf": 0.56, "Lu": 0.01, "La": 0.01}, "threshold_shift_V": -0.821, "largest_force_left_eV_per_angstrom": 0.09, "dopants": {"La": {"effective_coordination_number": 4.06, "oxygen_bond_angstrom": 2.364, "share_of_its_oxygens_on_Si": 0.62, "share_of_its_oxygens_on_Hf": 0.38}, "Lu": {"effective_coordination_number": 5.66, "oxygen_bond_angstrom": 2.244, "share_of_its_oxygens_on_Si": 0.45, "share_of_its_oxygens_on_Hf": 0.73}}, "Si_O_Si_bridges": 41, "oxygens_on_one_Si": 14, "O_O_bonds": 0}, "structure_from_the_learned_potentials": {"cell_angstrom": [10.5, 10.5, 29.0], "elements": "Si O O Si Si Si Si O O Si Si O Si O O O O O O Si O O Si O O O O Si O Si O Si O O O O O O Si O O O Si O Si O Si Si O Si O Si Si O O Si O O O O O O O Si O Si O O O O O O O O O O Hf O O O O O O Hf Hf O Hf Hf Hf Hf O Hf O O Hf Hf Hf O O O O O O Hf Hf O O O O O O O Hf O O Hf O O O O O Hf O Hf O O O O O O O Hf O Hf O Hf Hf O O O Hf O Hf Hf Lu Lu La O La O O O O O", "tags": "1110011111001010100011011001101010001010101110000111001010011011011101011112112112111111121112112111212211211121221112212111221212211211211122111111111111", "positions_angstrom": [[3.143, 1.362, 11.948], [4.714, 4.548, 10.856], [3.604, 4.746, 13.318], [3.596, 3.694, 6.694], [5.059, 10.08, 8.514], [7.585, 6.048, 13.108], [3.715, 8.67, 15.731], [9.132, 9.746, 12.237], [9.031, 2.256, 12.774], [1.757, 7.295, 11.788], [6.963, 6.134, 8.282], [6.933, 4.547, 8.572], [9.875, 9.286, 10.876], [4.485, 0.013, 5.304], [6.063, 5.495, 12.975], [4.47, 0.942, 7.818], [2.246, 0.115, 11.335], [0.477, 1.61, 7.961], [4.698, 9.013, 7.366], [1.615, 8.083, 7.153], [3.308, 8.468, 17.337], [10.2, 5.789, 9.419], [4.222, 6.594, 6.647], [2.304, 9.037, 15.008], [7.913, 3.597, 10.848], [10.227, 4.294, 7.304], [6.672, 10.283, 8.681], [0.961, 9.622, 15.711], [5.251, 2.931, 13.094], [5.058, 1.201, 6.301], [10.473, 4.094, 11.431], [3.952, 9.093, 5.903], [10.161, 0.033, 9.843], [4.401, 7.62, 5.366], [2.312, 8.982, 5.944], [0.42, 6.954, 7.081], [0.018, 8.36, 16.166], [8.428, 6.353, 7.579], [4.363, 3.327, 9.808], [5.656, 6.439, 7.39], [0.62, 8.291, 11.222], [4.059, 3.789, 8.242], [3.562, 9.624, 11.239], [3.356, 2.384, 10.68], [7.197, 3.252, 9.447], [4.502, 2.638, 5.85], [7.608, 0.792, 7.782], [0.862, 3.185, 7.778], [8.03, 2.126, 8.653], [7.455, 7.909, 10.702], [5.447, 6.937, 17.913], [0.76, 4.885, 10.251], [9.959, 5.845, 7.82], [2.048, 3.235, 6.678], [8.797, 8.452, 9.974], [10.395, 0.1, 8.215], [6.708, 6.99, 9.608], [1.39, 3.783, 9.205], [3.802, 5.15, 6.046], [4.251, 9.619, 9.793], [4.457, 0.269, 12.107], [8.996, 0.065, 7.353], [1.881, 6.204, 16.546], [4.956, 4.409, 12.476], [0.916, 9.347, 7.954], [9.029, 3.673, 12.037], [5.791, 2.496, 9.795], [6.528, 9.032, 11.345], [6.688, 1.162, 6.466], [1.832, 5.927, 10.875], [2.917, 7.122, 7.562], [8.047, 6.9, 11.845], [3.63, 10.378, 19.499], [1.414, 2.982, 18.88], [8.094, 1.754, 16.152], [6.801, 0.332, 23.696], [6.491, 0.383, 15.927], [5.226, 2.058, 15.951], [8.731, 6.108, 22.056], [8.542, 4.537, 19.133], [5.676, 4.258, 19.322], [9.995, 4.068, 21.315], [0.676, 8.173, 19.064], [4.881, 3.48, 17.62], [9.195, 8.169, 17.697], [4.421, 4.651, 15.858], [2.459, 1.129, 18.267], [7.012, 5.766, 18.912], [0.011, 2.387, 20.243], [5.329, 5.908, 22.566], [8.819, 7.178, 19.7], [5.646, 2.54, 20.646], [7.937, 6.729, 17.262], [3.642, 9.499, 22.524], [4.854, 8.664, 18.809], [10.31, 5.961, 20.618], [7.668, 7.686, 21.35], [6.495, 2.068, 18.632], [8.591, 4.762, 13.176], [1.4, 0.227, 16.815], [6.714, 4.909, 23.54], [1.528, 6.825, 13.315], [0.434, 7.609, 21.82], [5.561, 9.95, 22.506], [2.139, 6.929, 18.462], [6.587, 8.7, 19.83], [7.475, 2.774, 21.606], [6.304, 6.221, 20.805], [4.188, 7.218, 15.13], [3.441, 7.662, 19.997], [2.053, 2.571, 21.441], [1.814, 4.028, 15.093], [2.806, 0.643, 21.268], [6.127, 7.979, 22.676], [6.724, 4.423, 17.06], [8.285, 3.131, 17.702], [3.153, 4.92, 18.502], [6.447, 0.364, 20.888], [4.687, 4.195, 21.542], [5.911, 10.15, 17.816], [3.575, 6.64, 23.068], [2.934, 4.095, 20.436], [0.588, 5.579, 18.677], [7.344, 0.197, 19.104], [8.61, 9.365, 21.967], [9.954, 0.9, 21.411], [9.07, 9.717, 19.01], [8.966, 2.495, 23.645], [4.856, 9.731, 15.472], [1.902, 5.734, 21.033], [4.522, 1.386, 22.092], [1.452, 4.234, 17.21], [10.092, 3.51, 16.772], [8.244, 1.024, 22.526], [7.243, 10.454, 14.113], [10.341, 9.391, 20.666], [8.368, 4.151, 22.741], [8.973, 1.792, 19.067], [1.146, 0.65, 19.657], [3.926, 2.423, 19.392], [2.525, 7.767, 21.824], [1.52, 9.698, 21.572], [3.774, 2.994, 14.752], [2.622, 5.912, 14.688], [8.757, 8.989, 14.384], [6.109, 6.269, 15.966], [10.08, 2.123, 14.841], [2.655, 1.93, 13.36], [7.032, 0.628, 12.007], [7.634, 6.975, 14.429], [3.185, 8.127, 11.692], [2.945, 2.645, 16.86], [10.485, 10.362, 14.644], [8.048, 9.392, 16.436]]}, "structure_after_r2SCAN": {"cell_angstrom": [10.5, 10.5, 29.0], "elements": "Si O O Si Si Si Si O O Si Si O Si O O O O O O Si O O Si O O O O Si O Si O Si O O O O O O Si O O O Si O Si O Si Si O Si O Si Si O O Si O O O O O O O Si O Si O O O O O O O O O O Hf O O O O O O Hf Hf O Hf Hf Hf Hf O Hf O O Hf Hf Hf O O O O O O Hf Hf O O O O O O O Hf O O Hf O O O O O Hf O Hf O O O O O O O Hf O Hf O Hf Hf O O O Hf O Hf Hf Lu Lu La O La O O O O O", "tags": "1110011111001010100011011001101010001010101110000111001010011011011101011112112112111111121112112111212211211121221112212111221212211211211122111111111111", "positions_angstrom": [[3.169, 1.405, 11.931], [4.794, 4.604, 10.768], [3.678, 4.849, 13.181], [3.596, 3.694, 6.694], [5.059, 10.08, 8.514], [7.695, 6.08, 13.022], [3.818, 8.849, 15.539], [9.193, 9.701, 12.177], [9.1, 2.252, 12.686], [1.802, 7.325, 11.707], [6.963, 6.134, 8.282], [6.933, 4.547, 8.572], [9.917, 9.276, 10.808], [4.485, 0.013, 5.304], [6.158, 5.564, 12.895], [4.47, 0.942, 7.818], [2.271, 0.154, 11.33], [0.477, 1.61, 7.961], [4.698, 9.013, 7.366], [1.615, 8.083, 7.153], [3.43, 8.658, 17.148], [10.212, 5.795, 9.413], [4.222, 6.594, 6.647], [2.404, 9.21, 14.813], [7.95, 3.635, 10.817], [10.227, 4.294, 7.304], [6.672, 10.283, 8.681], [1.07, 9.785, 15.542], [5.323, 3.003, 12.99], [5.058, 1.201, 6.301], [10.525, 4.134, 11.429], [3.952, 9.093, 5.903], [10.178, 0.066, 9.832], [4.401, 7.62, 5.366], [2.312, 8.982, 5.944], [0.42, 6.954, 7.081], [0.137, 8.53, 16.032], [8.428, 6.353, 7.579], [4.394, 3.348, 9.795], [5.656, 6.439, 7.39], [0.691, 8.304, 11.066], [4.059, 3.789, 8.242], [3.585, 9.66, 11.244], [3.378, 2.431, 10.669], [7.207, 3.26, 9.443], [4.502, 2.638, 5.85], [7.608, 0.792, 7.782], [0.862, 3.185, 7.778], [8.03, 2.126, 8.653], [7.513, 7.909, 10.656], [5.53, 7.102, 17.74], [0.794, 4.909, 10.234], [9.959, 5.845, 7.82], [2.048, 3.235, 6.678], [8.828, 8.473, 9.89], [10.395, 0.1, 8.215], [6.709, 7.012, 9.584], [1.39, 3.783, 9.205], [3.802, 5.15, 6.046], [4.257, 9.63, 9.791], [4.488, 0.317, 12.078], [8.996, 0.065, 7.353], [2.0, 6.371, 16.393], [5.043, 4.486, 12.388], [0.916, 9.347, 7.954], [9.075, 3.686, 11.995], [5.811, 2.492, 9.795], [6.593, 9.015, 11.33], [6.688, 1.162, 6.466], [1.892, 5.951, 10.805], [2.917, 7.122, 7.562], [8.174, 6.851, 11.713], [3.738, 10.547, 19.317], [1.527, 3.155, 18.724], [8.199, 1.928, 15.983], [6.92, 0.501, 23.525], [6.592, 0.561, 15.796], [5.333, 2.232, 15.831], [8.85, 6.277, 21.885], [8.637, 4.71, 18.957], [5.776, 4.439, 19.153], [10.114, 4.237, 21.144], [0.809, 8.357, 18.887], [4.978, 3.664, 17.473], [9.323, 8.334, 17.581], [4.493, 4.821, 15.69], [2.568, 1.296, 18.103], [7.113, 5.942, 18.745], [0.117, 2.55, 20.075], [5.448, 6.078, 22.394], [8.959, 7.358, 19.543], [5.759, 2.717, 20.488], [8.036, 6.925, 17.107], [3.761, 9.669, 22.353], [4.97, 8.838, 18.635], [10.429, 6.125, 20.467], [7.787, 7.856, 21.179], [6.618, 2.25, 18.474], [8.652, 4.762, 13.154], [1.502, 0.422, 16.619], [6.832, 5.079, 23.369], [1.526, 6.894, 13.231], [0.552, 7.778, 21.649], [5.68, 10.12, 22.334], [2.265, 7.103, 18.298], [6.71, 8.859, 19.642], [7.594, 2.944, 21.435], [6.429, 6.39, 20.639], [4.29, 7.395, 14.943], [3.564, 7.842, 19.826], [2.172, 2.74, 21.27], [1.898, 4.175, 14.97], [2.924, 0.812, 21.097], [6.246, 8.148, 22.505], [6.818, 4.597, 16.888], [8.376, 3.301, 17.536], [3.253, 5.086, 18.343], [6.566, 0.533, 20.718], [4.806, 4.364, 21.372], [6.004, 10.343, 17.665], [3.694, 6.809, 22.897], [3.045, 4.259, 20.277], [0.694, 5.768, 18.511], [7.469, 0.376, 18.936], [8.729, 9.535, 21.796], [10.073, 1.069, 21.24], [9.193, 9.893, 18.867], [9.085, 2.664, 23.474], [4.942, 9.932, 15.294], [2.021, 5.903, 20.862], [4.641, 1.555, 21.921], [1.535, 4.414, 17.074], [10.191, 3.671, 16.637], [8.362, 1.193, 22.355], [7.312, 10.53, 13.999], [10.458, 9.554, 20.513], [8.487, 4.32, 22.57], [9.085, 1.964, 18.889], [1.264, 0.834, 19.49], [4.038, 2.589, 19.232], [2.644, 7.936, 21.652], [1.639, 9.867, 21.401], [3.848, 3.118, 14.657], [2.732, 6.043, 14.564], [8.853, 9.091, 14.312], [6.188, 6.416, 15.809], [10.257, 2.266, 14.733], [2.689, 2.003, 13.33], [7.096, 0.651, 11.916], [7.756, 7.063, 14.298], [3.232, 8.152, 11.669], [3.052, 2.808, 16.711], [10.574, 10.498, 14.48], [8.159, 9.584, 16.348]]}, "run_times": ["melt and quench of 2 cells with the learned potential PET-MAD, 64 runs (154 atoms): 2,233 to 4,545 s each on 4 vCPUs (AMD EPYC, Intel Xeon).", "r²SCAN relaxation, 128 runs (154 atoms): 103 to 852 s each on 16 vCPUs (AMD EPYC, Intel Xeon).", "HSE06 single point, 4 runs (154 atoms): 422 to 694 s each on 16 vCPUs (AMD EPYC)."]}